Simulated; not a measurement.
{"formula": "AsI3", "space_group": "R-3", "property": "the band gap in LAK, TASK, mTASK or HLE17, semilocal stand-ins for a hybrid", "method": {"name": "a meta-GGA made for gaps, starting from the crystal as relaxed in r²SCAN+rVV10", "program": "VASP 6.6.1", "settings": {"functional": "LAK"}, "run_in": "LAK", "in_general": "Each meta-GGA is self-consistent on the ground state's structure and magnetic order, without spin–orbit coupling. In our tests against measured gaps, mean errors for s–p semiconductors and wide-gap insulators were: TASK +0.1 and −0.5 eV, mTASK +0.4 and +0.5, LAK −0.2 and −2.4, HLE17 −0.3 and −1.7, and r²SCAN −0.6 and −2.5. All were low for oxides with empty d shells, and TASK averaged −0.7 in oxides and fluorides. VASP gives the levels, and our own scripts find the band edges. Any check in GPAW calls Libxc through a wrapper of our own for LAK and HLE17, and makes some of its PAW files afresh."}, "structure": {"cell": {"a": 7.156, "c": 20.419}, "sites": [["As", "6c", 0, 0, 0.1824], ["I", "18f", 0.0055, 0.3251, 0.7495]], "relaxed_in": "r²SCAN+rVV10", "starting_structure": "a measured one from the Crystallography Open Database"}, "values": {"band_gap_in_LAK_in_eV": 2.39, "excess_of_the_least_direct_gap_over_the_band_gap_in_LAK_in_eV": 0.07}, "notes_on_the_results": {"notes": ["Band gap in LAK, by VASP, on the structure that r²SCAN+rVV10 gave: 2.39 eV, indirect, from a point near k = (0.19, −0.11, 0.81) to a point near k = (0.24, −0.1, 0.24). At their nearest, the two edges' k-points lie 0.19 Å⁻¹ apart. The least direct gap is 2.45 eV, at a point near k = (0.25, −0.14, 0.46). Here k is in the reciprocal axes of the conventional cell.", "Band gap in r²SCAN+rVV10 itself, by our DFT code in the ground state: 2.33 eV, indirect, from a point near k = (0.19, −0.11, 0.67) to a point near k = (0.24, −0.1, 0.24)."]}, "run_times": {"this_calculation": ["VASP, LAK ground state and band-edge search (8 atoms, 50 k-points): 4.8 min on 16 vCPUs (AMD EPYC)."]}}